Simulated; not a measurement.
{"formula": "Sc6MnRu5", "space_group": "Immm", "property": "orbital make-up of the electronic states", "method": {"name": "r²SCAN, with Löwdin's projections of the states", "program": "our DFT code", "known_error": "In our tests on 61 crystals, our DFT code and VASP agreed within 0.05 eV on a centre and 1 point on a share nine times in ten, but another choice of orbitals often changes a share by 10 to 60% of itself, and typically moves a centre by 0.1 eV, or by 0.3 for an early metal's d and 0.7 for a metal's p."}, "notes": ["Our DFT code projects the states on free atoms' orbitals, made orthogonal by Löwdin's method, and our own script averages over energy, so counts and shares are approximate.", "A shell's centre is the mean energy of the middle 80% of its filled states, over all its element's atoms, and its marks are the means around their 10% and 90% points. Its count includes its share of the bonds, so a formally empty shell has one too.", "Energies are from the Fermi level, and states are counted down to −12 eV, or −17 for Sc 3d. A shell may have gaps between its marks, so its centre is a mean and needn't be a level. Weight in a distant band can pull a mark far out, and the centre too.", "Densities of states are of both spins, and are converged to about 5%, except beside narrow peaks and in dips. Those at the Fermi level are averaged over about 0.1 eV, so beside a steep edge they take in its tail.", "The rest of the states lies in shells that aren't named, such as most elements' outer s, or in no orbital, as between the atoms. Most metals' empty p shells aren't projected on, so their neighbours' counts and shares take in part of that weight.", "The d shell of Sc is wide enough to take in part of the neighbours' states, so its weight in the filled states and at the Fermi level can be too high.", "The remaining notes are on the crystal's structure and ground state.", "r²SCAN can give a metal moments that are too large, or that the real one lacks, and can choose the wrong order."], "structure": {"cell": {"a": 4.546, "b": 6.458, "c": 13.618}, "sites": [["Sc", "4g", 0, 0.2637, 0], ["Sc", "8l", 0, 0.2427, 0.3281], ["Mn", "2b", 0, 0.5, 0.5], ["Ru", "2c", 0.5, 0.5, 0], ["Ru", "4i", 0, 0, 0.1595], ["Ru", "4j", 0.5, 0, 0.3322]], "relaxed_in": "r²SCAN", "starting_structure": "a calculated one from the Alexandria database"}, "values": {"filled_shells": {"Sc 3d": {"electrons_per_atom": 1.8, "centre_eV": -1.85, "lower_mark_eV": -3.3, "upper_mark_eV": -0.4}, "Mn 3d": {"electrons_per_atom": 5.5, "centre_eV": -3.26, "lower_mark_eV": -3.9, "upper_mark_eV": -1.3}, "Ru 4d": {"electrons_per_atom": 7.6, "centre_eV": -1.78, "lower_mark_eV": -3.1, "upper_mark_eV": -0.7}}, "states_at_the_fermi_level_per_eV_per_atom": 0.61, "mean_states_per_eV_per_atom_in_ranges_from_the_fermi_level": {"−1.5 to 0 eV": 1.23, "−0.3 to 0 eV": 0.63, "0 to 0.3 eV": 0.53, "0 to 1.5 eV": 0.51}, "shares_at_the_fermi_level_percent": {"Sc 3d": 42, "Ru 4d": 25, "Mn 3d": 6, "the rest": 28}, "states_at_the_fermi_level_per_eV_per_atom_of_its_element": {"Sc 3d": 0.51, "Mn 3d": 0.44, "Ru 4d": 0.36}}, "ground_state": {"method": "r²SCAN", "program": "our DFT code", "energy_above_hull_meV_per_atom": 0, "magnetic_order": "antiferromagnetic"}, "notes_on_the_results": {"notes": ["Within 1.5 eV of the Fermi level the density of states, per eV and atom and averaged over about 0.1 eV, is highest (1.87) at the lower end of that range. Within 1.5 eV of the Fermi level it is lowest (0.21) at +0.70 eV."]}, "run_times": {"this_property": ["Our DFT code, r²SCAN single point with density of states (24 atoms, 8×8×8 k-mesh, 15×15×15 k-mesh for the density of states, spin-polarised): 13 min on 16 vCPUs (AMD EPYC)."]}}